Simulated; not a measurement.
{"material": "amorphous SiO₂/largely crystalline HfO₂ with an oxide layer of 50% Ag and 50% Lu, at 10.9×10¹⁴ cations/cm²", "family": "thinner and thicker dipole layers between amorphous silica and largely crystalline hafnia", "design": {"dopant": "Lu", "codopant": "Ag", "share": 50, "cations": 12}, "added_cations_1e14_per_cm2": {"Ag": 5.44, "Lu": 5.44}, "method": "Learned potentials made this structure. NEP89 quenched the two films, and PET-MAD relaxed them, and then, with every mass set to 25 u, melted the middle of the stack at 5000 K, held it at 3200 K for 4.5 ps, cooled it to 1400 K in 9 ps and then to 100 K, and relaxed it. r²SCAN at 500 eV (PAW, Γ point, dipole correction) then relaxed it for up to 12 steps, towards 0.12 eV/Å. Atoms tagged 0 stayed where the potentials put them, and those tagged 2 moved as one body. The undoped stacks' and crystalline oxides' values were calculated beforehand in the DFT code, with the same PAW files. A threshold shift is the vacuum step of a blank, which is the same stack with a layer of HfO₂, less this stack's. The blank's layer has as many cations as this one. What HSE06 adds to the blank is taken from a blank with eight. No cell was tested for whether bonds still join the silica to the hafnia.", "check_against_measurements": "At this dose the method failed its check. With La, Al and Y, mean shifts from the blank were 0.37 V off, where predicting no shift gives 0.29, though the three came out in the measured order. From the stack with no layer, which wasn't the check's zero, they were 0.20 V off. The measured values were interpolated or scaled from other doses, and the other elements and quantities are unchecked at this one. No measured shift was compared for Ag. No measured shift was compared for Lu.", "limits": "There is no silicon channel, gate metal or fixed charge, and the layer was put at the interface by hand. The potentials have no explicit long-range electrostatics. PET-MAD's energies favour large dipoles more than r²SCAN's do, so it probably exaggerates differences between layers. The slab's free faces can set its gap. The melt's height is fixed by an assumed volume for each oxide, which the added thickness mostly repeats.", "note": "This is one small glass. Its step scatters from glass to glass by 0.6 to 1.2 V, depending on the layer, so only the mean of many is a prediction. A state's shares are as the DFT code divides it among the atoms, and another division would give other shares.", "zero_of_the_shifts": "The blank only adds HfO₂ to HfO₂, which should shift nothing, yet its vacuum step lies 0.41 ± 0.05 V from that of the stack with no layer, for an unknown cause. So the zero of these shifts is unsure by about that much, and those from the blank were mostly more negative than the measured ones.", "threshold_shift_of_all_cells_V": {"mean": -1.001, "standard_error": 0.092, "cells": 122, "mean_from_the_stack_with_no_layer": -0.573}, "r2SCAN": {"vacuum_step_hafnia_less_silica_eV": 0.253, "slab_gap_eV": 1.355, "highest_filled_state_shares": {"O": 0.4, "Si": 0.0, "Hf": 0.03, "Ag": 0.56, "Lu": 0.01}, "lowest_empty_state_shares": {"O": 0.37, "Si": 0.04, "Hf": 0.0, "Ag": 0.58, "Lu": 0.01}, "threshold_shift_V": -1.322, "largest_force_left_eV_per_angstrom": 0.447, "dopants": {"Ag": {"effective_coordination_number": 2.81, "oxygen_bond_angstrom": 2.3, "share_of_its_oxygens_on_Si": 0.43, "share_of_its_oxygens_on_Hf": 0.57}, "Lu": {"effective_coordination_number": 4.96, "oxygen_bond_angstrom": 2.182, "share_of_its_oxygens_on_Si": 0.33, "share_of_its_oxygens_on_Hf": 0.71}}, "Si_O_Si_bridges": 44, "oxygens_on_one_Si": 8, "O_O_bonds": 0}, "HSE06_on_that_structure": {"vacuum_step_hafnia_less_silica_eV": 0.225, "slab_gap_eV": 2.495}, "structure_from_the_learned_potentials": {"cell_angstrom": [10.5, 10.5, 30.0], "elements": "O O Si O Si O Si O O O O Si O Si O O Si O O O O O O Si O O O O Si O O O Si Si Si O O Si O O Si O Si O O Si Si O O Si O Si Si O Si Si O O O O O O O O O O O Si O O Si Si O O Hf Hf O O O Hf Hf O O O O Hf Hf O Hf O Hf Hf O O O O O O O Hf Hf O O O O O O O O O Hf Hf O O O Hf Hf O O Hf O Hf O O O O Hf O Hf Hf O Hf Hf O O O O O Hf O Hf O O O Ag Lu O O Lu O Ag O O O O Lu O Ag Lu Ag Ag O Lu O O Lu Ag O", "tags": "000011001110110101010000001100001000010110110011101011110100011001001010111221221112122122212111212211112111122112121222212221112221122212121221111111111111111111111111", "positions_angstrom": [[2.664, 7.051, 7.548], [5.564, 3.476, 8.02], [6.219, 0.589, 7.05], [2.446, 10.055, 8.96], [4.531, 4.338, 11.811], [5.856, 0.485, 10.446], [6.163, 3.412, 6.519], [1.375, 8.033, 5.515], [10.118, 9.516, 14.7], [6.702, 6.684, 10.121], [10.084, 7.435, 12.423], [8.824, 4.387, 7.337], [5.076, 5.878, 11.942], [0.973, 3.036, 14.382], [7.292, 1.156, 8.162], [2.929, 4.276, 11.761], [5.41, 6.345, 6.026], [4.076, 7.123, 9.881], [6.736, 7.254, 5.716], [0.18, 0.005, 10.085], [0.376, 8.959, 7.767], [8.032, 5.595, 8.017], [9.531, 3.603, 8.577], [0.558, 3.048, 8.599], [3.46, 4.846, 8.598], [6.916, 9.828, 6.315], [0.796, 3.35, 12.754], [5.117, 3.402, 12.982], [0.179, 8.973, 6.168], [4.008, 6.889, 5.332], [3.392, 2.081, 8.62], [5.607, 4.732, 5.702], [1.353, 4.085, 11.432], [7.649, 8.38, 6.507], [3.836, 6.4, 8.475], [9.908, 4.815, 6.197], [5.872, 1.86, 6.053], [9.362, 0.309, 10.943], [5.21, 6.528, 7.624], [1.04, 8.045, 10.176], [9.663, 0.434, 14.162], [7.77, 8.082, 8.118], [5.342, 7.135, 10.91], [9.298, 6.793, 9.94], [9.162, 8.438, 5.87], [3.307, 0.58, 7.997], [7.957, 6.831, 9.097], [9.59, 0.402, 12.505], [7.139, 9.942, 17.332], [0.934, 4.253, 6.091], [0.464, 4.328, 15.19], [4.21, 3.451, 8.883], [7.303, 0.627, 9.751], [3.71, 0.261, 12.051], [0.998, 9.363, 9.234], [5.206, 10.227, 11.81], [0.987, 2.714, 5.47], [4.944, 3.625, 10.37], [1.383, 4.032, 7.62], [1.86, 5.415, 5.458], [4.829, 0.07, 7.746], [1.104, 3.111, 10.121], [8.414, 1.659, 10.479], [2.594, 0.757, 6.542], [7.766, 3.491, 6.538], [5.954, 0.308, 13.15], [0.278, 0.039, 5.662], [2.464, 6.873, 5.928], [5.424, 8.593, 11.584], [0.528, 1.597, 7.851], [0.047, 6.998, 10.983], [1.073, 1.298, 6.321], [4.577, 5.765, 15.979], [4.779, 1.366, 15.716], [6.316, 3.279, 19.028], [2.469, 8.712, 24.248], [0.999, 8.715, 22.854], [8.18, 0.894, 14.729], [8.97, 8.723, 22.647], [2.471, 1.71, 24.247], [8.236, 8.026, 17.567], [2.281, 1.35, 19.103], [6.26, 7.203, 17.28], [1.324, 10.464, 24.668], [7.788, 8.908, 19.716], [2.47, 5.208, 24.245], [10.387, 3.462, 23.132], [5.06, 3.345, 20.946], [7.724, 5.214, 24.232], [3.768, 6.961, 24.618], [5.133, 6.963, 23.142], [8.886, 1.876, 20.512], [3.767, 10.462, 24.623], [9.967, 0.13, 21.009], [4.542, 10.386, 20.843], [9.765, 6.899, 16.45], [8.97, 1.713, 22.65], [10.293, 3.4, 20.976], [1.002, 5.211, 22.849], [5.131, 10.462, 23.144], [1.029, 3.052, 19.189], [4.338, 8.664, 18.68], [2.254, 0.075, 16.698], [7.638, 5.967, 14.31], [3.716, 8.716, 22.662], [7.176, 3.254, 17.299], [10.208, 6.963, 21.031], [2.552, 3.564, 20.489], [5.013, 4.975, 18.83], [6.246, 8.714, 22.848], [5.134, 3.462, 23.141], [4.287, 6.686, 17.8], [7.875, 3.828, 20.176], [6.248, 1.711, 22.855], [7.072, 1.423, 19.79], [10.389, 6.963, 23.13], [3.497, 8.452, 20.509], [9.021, 6.966, 24.6], [6.578, 10.461, 24.666], [7.723, 8.714, 24.233], [8.974, 5.215, 22.647], [3.901, 5.148, 20.557], [1.323, 3.463, 24.668], [9.019, 10.466, 24.61], [3.72, 1.71, 22.661], [2.954, 6.525, 19.499], [9.675, 8.791, 20.313], [2.062, 3.441, 17.455], [7.725, 1.712, 24.238], [10.385, 10.466, 23.135], [3.768, 3.458, 24.617], [3.155, 1.776, 17.047], [3.715, 1.783, 20.447], [6.248, 5.214, 22.847], [6.578, 3.466, 24.663], [1.326, 6.96, 24.663], [4.835, 6.942, 21.098], [9.018, 3.464, 24.603], [9.294, 5.322, 20.198], [3.72, 5.209, 22.661], [6.128, 6.899, 15.252], [1.002, 1.714, 22.853], [6.58, 6.965, 24.661], [1.658, 8.942, 20.021], [3.285, 9.228, 15.363], [4.08, 1.624, 13.655], [7.685, 8.339, 15.436], [0.768, 5.527, 11.047], [9.364, 7.5, 14.42], [0.178, 4.877, 18.779], [5.255, 3.672, 15.89], [4.71, 1.884, 18.598], [9.917, 1.913, 18.816], [5.135, 8.501, 14.704], [8.193, 9.832, 10.269], [1.56, 8.982, 17.906], [2.485, 2.526, 14.802], [7.146, 2.636, 13.766], [6.452, 10.18, 15.299], [8.008, 4.49, 15.793], [7.352, 3.709, 10.048], [0.069, 1.704, 14.615], [0.887, 5.544, 16.866], [8.436, 6.493, 18.924], [2.372, 7.171, 17.019], [6.162, 10.085, 19.154], [8.76, 1.448, 16.968], [9.995, 8.92, 18.311]]}, "structure_after_r2SCAN": {"cell_angstrom": [10.5, 10.5, 30.0], "elements": "O O Si O Si O Si O O O O Si O Si O O Si O O O O O O Si O O O O Si O O O Si Si Si O O Si O O Si O Si O O Si Si O O Si O Si Si O Si Si O O O O O O O O O O O Si O O Si Si O O Hf Hf O O O Hf Hf O O O O Hf Hf O Hf O Hf Hf O O O O O O O Hf Hf O O O O O O O O O Hf Hf O O O Hf Hf O O Hf O Hf O O O O Hf O Hf Hf O Hf Hf O O O O O Hf O Hf O O O Ag Lu O O Lu O Ag O O O O Lu O Ag Lu Ag Ag O Lu O O Lu Ag O", "tags": "000011001110110101010000001100001000010110110011101011110100011001001010111221221112122122212111212211112111122112121222212221112221122212121221111111111111111111111111", "positions_angstrom": [[2.664, 7.051, 7.548], [5.564, 3.476, 8.02], [6.219, 0.589, 7.05], [2.446, 10.055, 8.96], [4.468, 4.367, 11.813], [5.837, 0.529, 10.307], [6.163, 3.412, 6.519], [1.375, 8.033, 5.515], [10.124, 9.389, 14.779], [6.691, 6.634, 10.106], [10.175, 7.441, 12.338], [8.824, 4.387, 7.337], [5.037, 5.91, 11.946], [0.735, 2.957, 14.194], [7.292, 1.156, 8.162], [2.862, 4.278, 11.789], [5.41, 6.345, 6.026], [4.054, 7.116, 9.877], [6.736, 7.254, 5.716], [0.166, -0.052, 10.066], [0.376, 8.959, 7.767], [8.032, 5.595, 8.017], [9.531, 3.603, 8.577], [0.558, 3.048, 8.599], [3.46, 4.846, 8.598], [6.916, 9.828, 6.315], [0.614, 3.265, 12.568], [5.054, 3.394, 12.934], [0.179, 8.973, 6.168], [4.008, 6.889, 5.332], [3.392, 2.081, 8.62], [5.607, 4.732, 5.702], [1.312, 4.06, 11.367], [7.649, 8.38, 6.507], [3.836, 6.4, 8.475], [9.908, 4.815, 6.197], [5.872, 1.86, 6.053], [9.348, 0.184, 10.938], [5.21, 6.528, 7.624], [1.102, 7.993, 10.104], [9.577, 0.25, 14.137], [7.77, 8.082, 8.118], [5.337, 7.137, 10.875], [9.296, 6.82, 9.913], [9.162, 8.438, 5.87], [3.307, 0.58, 7.997], [7.947, 6.821, 9.088], [9.598, 0.099, 12.484], [6.639, 9.706, 17.026], [0.934, 4.253, 6.091], [0.171, 4.266, 14.929], [4.21, 3.451, 8.883], [7.322, 0.606, 9.72], [3.619, 0.22, 11.77], [1.016, 9.342, 9.222], [5.136, 10.244, 11.618], [0.987, 2.714, 5.47], [4.907, 3.668, 10.374], [1.383, 4.032, 7.62], [1.86, 5.415, 5.458], [4.829, 0.07, 7.746], [1.168, 3.061, 10.076], [8.443, 1.582, 10.513], [2.594, 0.757, 6.542], [7.766, 3.491, 6.538], [5.838, 0.382, 12.932], [0.278, 0.039, 5.662], [2.464, 6.873, 5.928], [5.467, 8.635, 11.41], [0.528, 1.597, 7.851], [0.086, 6.974, 10.899], [1.073, 1.298, 6.321], [4.302, 5.665, 15.388], [4.52, 1.196, 15.376], [5.95, 3.137, 18.566], [2.025, 8.596, 23.724], [0.555, 8.599, 22.33], [8.04, 0.605, 14.539], [8.526, 8.607, 22.123], [2.027, 1.594, 23.723], [7.844, 7.847, 17.237], [1.919, 1.225, 18.635], [5.935, 7.033, 16.762], [0.88, 10.347, 24.144], [7.494, 8.564, 19.306], [2.026, 5.092, 23.721], [9.943, 3.345, 22.608], [4.68, 3.237, 20.442], [7.28, 5.098, 23.708], [3.324, 6.845, 24.093], [4.689, 6.847, 22.618], [8.489, 1.753, 20.026], [3.323, 10.345, 24.098], [9.623, 0.028, 20.514], [4.077, 10.232, 20.331], [9.794, 6.938, 16.223], [8.526, 1.597, 22.126], [9.901, 3.281, 20.488], [0.558, 5.095, 22.325], [4.687, 10.346, 22.62], [0.672, 2.916, 18.762], [4.12, 8.43, 18.267], [2.018, -0.069, 16.203], [7.572, 5.828, 13.978], [3.272, 8.6, 22.138], [6.913, 3.046, 16.881], [9.803, 6.83, 20.498], [2.171, 3.428, 20.054], [4.695, 4.849, 18.32], [5.801, 8.598, 22.324], [4.69, 3.346, 22.617], [3.984, 6.56, 17.267], [7.494, 3.654, 19.735], [5.804, 1.595, 22.331], [6.677, 1.238, 19.355], [9.945, 6.847, 22.606], [2.988, 8.296, 19.884], [8.576, 6.85, 24.076], [6.133, 10.344, 24.142], [7.278, 8.598, 23.709], [8.529, 5.098, 22.123], [3.512, 5.005, 20.022], [0.879, 3.347, 24.144], [8.575, 10.349, 24.086], [3.276, 1.593, 22.137], [2.538, 6.296, 18.867], [9.482, 8.707, 19.785], [1.782, 3.36, 17.076], [7.281, 1.595, 23.713], [9.941, 10.349, 22.61], [3.324, 3.342, 24.093], [2.858, 1.641, 16.653], [3.341, 1.656, 19.958], [5.804, 5.098, 22.323], [6.134, 3.35, 24.139], [0.882, 6.844, 24.139], [4.321, 6.831, 20.568], [8.574, 3.348, 24.079], [8.909, 5.165, 19.73], [3.275, 5.092, 22.137], [5.92, 6.729, 14.76], [0.557, 1.598, 22.328], [6.135, 6.848, 24.137], [1.155, 8.687, 19.175], [3.183, 9.116, 14.949], [3.891, 1.594, 13.407], [7.5, 8.196, 15.088], [0.74, 5.48, 10.92], [9.218, 7.324, 14.226], [-0.158, 4.744, 18.367], [5.176, 3.651, 15.542], [4.34, 1.823, 18.145], [9.578, 1.789, 18.371], [4.994, 8.365, 14.185], [8.158, 9.776, 10.221], [0.81, 8.82, 16.896], [2.275, 2.494, 14.538], [7.132, 2.488, 13.65], [6.188, 10.016, 14.983], [7.963, 4.367, 15.551], [7.353, 3.641, 10.496], [-0.121, 1.611, 14.478], [0.806, 5.403, 16.605], [8.037, 6.166, 18.319], [2.159, 7.113, 16.414], [5.849, 9.787, 18.921], [8.314, 0.956, 16.829], [9.424, 9.047, 17.801]]}, "run_times": ["melt and quench of 2 cells with the learned potential PET-MAD, 64 runs (168 atoms): 2,308 to 5,326 s each on 4 vCPUs (AMD EPYC, Intel Xeon).", "r²SCAN relaxation, 125 runs (168 atoms): 147 to 1,434 s each on 16 vCPUs (AMD EPYC, Intel Xeon).", "HSE06 single point, 4 runs (168 atoms): 546 to 1,213 s each on 16 vCPUs (AMD EPYC, Intel Xeon)."]}